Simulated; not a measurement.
{"property": "core-level binding energies and their shifts (XPS)", "surface": "Ge(100)-(2×1), with one OH and one H on each dimer, and every OH on the same side of the row", "species": "What this step leaves on the surface.", "step": "First ligand exchange, on Ge(100)-(2×1), with one OH and one H on each dimer, and every OH on the same side of the row: Ta(NMe₂)₅ binds at O–H and loses NMe₂ as HNMe₂", "equation": "O–H* + Ta(NMe₂)₅ → O–Ta(NMe₂)₄* + HNMe₂", "notation": "A star marks what is bound to the surface. NMe₂ is dimethylamido.", "molecules": ["Ta(NMe₂)₅, pentakis(dimethylamido)tantalum (PDMAT)", "HNMe₂, dimethylamine"], "structure_from": "r²SCAN+rVV10 in our DFT code relaxed it, after a search with a learned potential. In that functional the step's energy is -1.52 eV, where a negative one is downhill. That doesn't show that the step occurs, and the product may have lower forms.", "series": ["Core levels after a step on several surfaces: Ta(NMe₂)₅ binds at X–H and loses NMe₂ as HNMe₂, changing the surface"], "slab": "The slab was cut from the bulk crystal, with 7 atomic layers and an H-capped back. The lowest 2 layers and their H are held. The best arrangements from annealing with the learned potential PET-MAD-S were at most 0.01 eV lower in DFT. Here its cell has 56 Ge, 4 O, 47 H, Ta, 8 C and 4 N in all, on 1.28 nm², which makes 0.78 of the added species per nm².", "definition": "A binding energy is the energy that takes one electron out of that atom's core shell, with the other electrons relaxed and the nuclei held, as in the main line of an X-ray photoelectron spectrum (XPS). It counts from the clean face's vacuum level, with the substrate's own lines held where they are on the clean face, as spectra are aligned in practice. A measured spectrum counts from the sample's Fermi level, and so lies several eV lower, so it's the distances between the lines here, the substrate's included, that compare with one. A shift is this line less the other, so that a positive one is a higher binding energy. Its initial-state part is the change in the depth of the shell's Kohn–Sham level without a hole, and its final-state part is the rest, which is negative where the hole is better screened. Satellites, multiplets and vibrations are left out.", "method": "Plane-wave PAW DFT in VASP 6.6.1, in r²SCAN, HSE06 and PBEsol, all on that one structure, with a cutoff of 450 eV, real-space projectors, Gaussian smearing of 0.05 eV, a shifted 2×2 mesh, and the Coulomb kernel cut off across the vacuum. The PAW files are Ge_d, O, H, Ta_pv, C and N_GW. Each energy is the difference of two self-consistent total energies, with and without the hole (ΔSCF). The hole is spherical and has no spin, and the rest of the core is frozen. The runs have no spin. The electron leaves the slab. Our own classical correction turns the thin slab, with a hole in every cell, into a thick solid with one hole. It treats the hole as a charge in a layered dielectric (after Komsa and Pasquarello, Phys. Rev. Lett. 110, 095505, 2013), whose permittivity is the slab's own answer to a field in r²SCAN. With a hole the bands' fillings are held, with few or no empty bands, so VASP's warnings of too few bands and of their order are expected. The energy is minimised until a step gains under 3 meV, or for at most 16 steps (twice, if those still gain over 30), in PBEsol from the ground state's orbitals, and then in each other functional from the last one's. That aims at the state which grows out of the ground state, though where the hole pulls an empty level down, electrons can drift into it. Ge's 3d shell is in the valence, so a hole in its 3p shell stands in for one in 3d. HSE06 took one point of that mesh, plus r²SCAN's change from there to the whole mesh. Charges are Bader's, from critic2, and count the hole's own. They're only a rough guide to a shift, since a hole makes its atom's basin swell, and the border between two atoms of one element moves easily. So a species' gain of Bader electrons overstates what the hole draws from the slab, most of all where its atom is bonded to the surface. A bond here is a distance within about 0.4 Å of the sum of two covalent radii.", "scale": "The calculation gives only differences, so each functional is made to match one measured line of each element, which no shift depends on: Ta 4f7/2 at 21.6 eV from the Fermi level in tantalum (as given by the X-Ray Data Booklet), with HSE06 made to match r²SCAN on TaCl5 gas instead; N 1s at 405.52 eV in NH3 gas (as given by Jana and Herbert, 2023); C 1s at 290.84 eV in CH4 gas (as given by Wang and Chong, 2025); O 1s at 539.9 eV in H2O gas (as given by Ozaki et al., 2016); Ge 3d5/2 at 36.85 eV in GeH4 gas (our estimate from the unresolved doublet's 36.9 eV in Perry and Jolly, 1973, on a later calibration). ", "known_errors": "Our lab check was on bare and ended faces of Si, Ge, diamond and SiC, small organic molecules on Si and Ge, and bare III–V faces. r²SCAN missed 31 measured shifts between two lines of one element in one sample by 0.12 eV on average, or 25% of their mean size (HSE06 by 0.12 eV and PBEsol by 0.14 eV), and by 0.6 at most, and had the right sign in 24 of the 25 of 0.2 eV or more. It missed 6 distances between lines of unlike elements by 0.17 eV on average, or 0.06% (HSE06 by 0.16 eV and PBEsol by 0.24 eV), and by 0.3 at most. In a change of those from one species or surface to another it missed by 0.23 eV, or 25% of the changes' mean size. That met our own marks. It had no case like this one, with such a species on this sort of substrate, so these values' errors may be larger. A transition metal's own line in a compound is less sure: r²SCAN missed 6 measured shifts of Ti, Cr, Fe and Co between gases by 0.45 eV on average, or 18% (HSE06 by 0.30 eV). The scale of Ta is set in a metallic crystal, and carries over to other materials less well. On such scales r²SCAN's binding energies of gases were off from measurements by -0.1 to +0.1 eV for Sn, -1.2 to -0.3 eV for Ti, -1.1 to -0.3 eV for Cr, +0.3 to +0.4 eV for Fe and +0.2 to +0.9 eV for Co (at most 0.3%), and no other element was tested. A distance between such a line and another element's has that error too, and shifts between like compounds should be surer. On the molecules by which we chose the PAW files, r²SCAN's shifts differed on average from those of all-electron PySCF, whose whole core relaxes, by 0.19 eV for Ta (6%; 3 molecules; 0.07 eV in the final-state part alone), 0.04 eV for N (1%; 8 molecules; 0.02 eV in the final-state part alone), 0.05 eV for C (1%; 10 molecules; 0.03 eV in the final-state part alone), 0.03 eV for O (2%; 8 molecules; 0.05 eV in the final-state part alone) and 0.04 eV for Ge (1%; 5 molecules; 0.10 eV in the final-state part alone). In tests on a few insulators and semiconductors, a line moved by 0.03 eV on average and 0.16 at most with the holes twice as far apart, at the same coverage (21 holes, in PBEsol); by 0.03 eV on average and 0.10 at most with a thicker slab (9 holes, in PBEsol); by 0.01 eV on average and 0.08 at most with a finer k-mesh (15 holes, in PBEsol); by 0.03 eV on average and 0.13 at most with a cutoff of 600 eV and exact projectors (9 holes, in r²SCAN). No shift of a surface species from a free molecule was checked against measurements, and such a one also has the error of the face's vacuum level. The lines are for this coverage, and include the field of the species in the other cells. In three PBEsol tests outside metals, a quarter of the coverage moved a line by 0.14 to 0.37 eV, or 14 to 27% of the species' change to the vacuum level. A line also depends on its structure: bonds 0.02 Å shorter moved one molecule's Hf 4f by 0.22 eV.", "substrate": {"about": "Its own lines are of a hole on one atom near the clean slab's middle, which is only 6 Å under its outermost atoms, moved by their initial-state shifts to the mean of that element's atoms there.", "binding_energy_eV": {"Ge 3d5/2": {"r²SCAN": 33.84, "HSE06": 33.95, "PBEsol": 33.87}}, "standard_deviation_of_those_atoms'_levels_in_r²SCAN_eV": {"Ge": 0.11}, "electronic_permittivity_in_the_slab's_middle_in_r²SCAN": 14.0, "change_of_the_vacuum_level_from_the_clean_face's_in_r²SCAN_eV": -0.5}, "lines": [{"line": "Ta 4f7/2", "atom": "Ta1", "which_is": "Ta in C8H24N4Ta, bonded to 4 N, and to O of the surface", "atoms_like_it_with_itself": 1, "bond_lengths_ang": {"N": [1.97, 1.98, 2.04, 2.05], "surface O": [1.96]}, "height_over_the_clean_face's_outermost_heavy_atom_ang": 1.9, "binding_energy_eV": {"r²SCAN": 29.18, "HSE06": 29.15, "PBEsol": 28.67}, "shifts": [{"from": "free Ta(NMe2)5's Ta bonded to 5 N", "eV": {"r²SCAN": -0.19, "HSE06": -0.19, "PBEsol": -0.23}, "initial-state_part_in_r²SCAN_eV": 0.84, "final-state_part_in_r²SCAN_eV": -1.03}], "in_r²SCAN": {"bader_charge_without_and_with_the_hole_e": [2.61, 2.33], "species'_gain_of_bader_electrons_with_the_hole": 0.27, "correction_for_the_hole's_images_already_included_eV": 3.15}}, {"line": "N 1s", "atom": "N2", "which_is": "N in C8H24N4Ta, bonded to 2 C and Ta", "atoms_like_it_with_itself": 4, "bond_lengths_ang": {"C": [1.45, 1.46], "Ta": [1.98]}, "height_over_the_clean_face's_outermost_heavy_atom_ang": 2.1, "binding_energy_eV": {"r²SCAN": 402.5, "HSE06": 402.56, "PBEsol": 402.63}, "shifts": [{"from": "free Ta(NMe2)5's N bonded to 2 C and Ta (the mean of 5 such atoms, at 402.88 eV in r²SCAN, which lie from 402.74 to 403.32)", "eV": {"r²SCAN": -0.39, "HSE06": -0.38, "PBEsol": -0.42}, "initial-state_part_in_r²SCAN_eV": 0.74, "final-state_part_in_r²SCAN_eV": -1.13}], "in_r²SCAN": {"bader_charge_without_and_with_the_hole_e": [-1.26, -1.19], "species'_gain_of_bader_electrons_with_the_hole": 0.13, "range_of_the_like_atoms'_initial-state_shifts_from_this_one_eV": [-0.23, 0.15], "correction_for_the_hole's_images_already_included_eV": 3.13}}, {"line": "C 1s", "atom": "C3", "which_is": "C in C8H24N4Ta, bonded to 3 H and N", "atoms_like_it_with_itself": 8, "bond_lengths_ang": {"H": [1.09, 1.1, 1.1], "N": [1.45]}, "height_over_the_clean_face's_outermost_heavy_atom_ang": 3.1, "binding_energy_eV": {"r²SCAN": 290.21, "HSE06": 290.23, "PBEsol": 290.15}, "shifts": [{"from": "free Ta(NMe2)5's C bonded to 3 H and N", "eV": {"r²SCAN": -0.46, "HSE06": -0.46, "PBEsol": -0.49}, "initial-state_part_in_r²SCAN_eV": 0.49, "final-state_part_in_r²SCAN_eV": -0.95}], "in_r²SCAN": {"bader_charge_without_and_with_the_hole_e": [0.41, -0.74], "species'_gain_of_bader_electrons_with_the_hole": 0.12, "range_of_the_like_atoms'_initial-state_shifts_from_this_one_eV": [-0.18, 0.34], "correction_for_the_hole's_images_already_included_eV": 3.27}}, {"line": "O 1s", "atom": "O4", "which_is": "surface O bonded to Ge, and to Ta of the species", "atoms_like_it_with_itself": 1, "bond_lengths_ang": {"Ge": [1.75], "species Ta": [1.96]}, "height_over_the_clean_face's_outermost_heavy_atom_ang": 0.0, "binding_energy_eV": {"r²SCAN": 534.38, "HSE06": 534.35, "PBEsol": 534.49}, "in_r²SCAN": {"bader_charge_without_and_with_the_hole_e": [-1.25, -0.78], "correction_for_the_hole's_images_already_included_eV": 2.87}}], "agreement_of_the_functionals": {"shifts_whose_sign_they_agree_on": 3, "shifts_whose_sign_they_disagree_on": 0, "their_mean_span": "0.04 eV, or 10% of the shifts' mean size"}, "clean_face's_top_atoms'_binding_energies_in_r²SCAN_eV": ["O bonded to H and Ge, 0.0 Å deep: 536.06"], "structure": {"about": "In Å, with z along the outward normal. The atoms with lines are numbered, and the rest of the species and the slab's nearest atoms follow.", "cell_ang": [[11.313, 0.0, 0.0], [0.0, 11.313, 0.0], [0.0, 0.0, 27.0]], "atoms": ["Ta1 0.00 0.00 0.00", "N2 -1.89 -0.57 0.14", "C3 -2.49 -1.34 1.21", "O4 -0.06 -0.33 -1.93", "C 2.89 -0.86 -0.01", "N 1.52 -1.21 0.33", "C 1.41 -2.51 0.95", "H 3.33 -1.60 -0.69", "H 2.93 0.12 -0.50", "H 3.52 -0.81 0.89", "H 0.36 -2.73 1.19", "H 1.99 -2.57 1.88", "H 1.77 -3.30 0.28", "C -1.10 1.21 2.59", "N -0.02 0.44 1.99", "C 1.01 0.21 2.99", "H -1.88 1.42 1.86", "H -0.73 2.17 2.98", "H -1.55 0.67 3.44", "H 1.39 1.17 3.39", "H 1.84 -0.34 2.57", "H 0.61 -0.35 3.85", "C -0.30 2.60 -1.61", "N 0.37 1.95 -0.49", "C 0.77 2.97 0.48", "H -0.65 1.86 -2.33", "H 0.38 3.30 -2.12", "H -1.16 3.19 -1.26", "H -0.11 3.49 0.90", "H 1.34 2.53 1.30", "H 1.39 3.73 -0.01", "C -2.86 -0.28 -0.90", "H -2.41 0.30 -1.71", "H -3.27 -1.20 -1.32", "H -3.70 0.31 -0.49", "H -3.35 -0.81 1.64", "H -2.86 -2.30 0.83", "H -1.77 -1.53 2.01", "Ge 0.28 -0.88 -3.56", "H 2.01 2.03 -1.43", "H 2.40 -3.09 -2.13", "O -3.21 -3.46 -1.90", "H -3.36 -8.64 -2.10", "H -0.46 -5.75 -2.09", "O 2.85 2.38 -1.82", "H 5.27 -0.22 -2.12", "H -3.94 -4.07 -1.71", "Ge -0.81 -5.46 -3.56", "Ge 1.22 1.00 -4.82", "Ge 2.03 -2.68 -3.56", "Ge 3.10 1.91 -3.53", "Ge -3.66 -8.30 -3.57", "Ge -1.77 -7.34 -4.80", "Ge -2.63 -3.75 -3.58", "Ge -1.65 -1.82 -4.75"]}, "run_times": ["the ground state of a slab in VASP, in PBEsol and then r²SCAN, with its answer to a field (120 atoms): 1,372 s on 16 vCPUs (Intel Xeon).", "the ground state of a slab in VASP, in PBEsol and then r²SCAN and then HSE06 (120 atoms): 2,851 s on 16 vCPUs (AMD EPYC).", "a core hole of a slab in VASP, in PBEsol and then r²SCAN, 4 runs (120 atoms): 669 to 1,063 s each on 16 vCPUs (AMD EPYC, Intel Xeon).", "a core hole of a slab in VASP, in PBEsol and then r²SCAN and then HSE06, 4 runs (120 atoms): 1,684 to 2,691 s each on 16 vCPUs (AMD EPYC, Intel Xeon)."]}